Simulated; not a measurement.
{"formula": "NiSnBi", "space_group": "R-3m", "property": "plasma frequency and Fermi velocity", "method": {"name": "r²SCAN+rVV10", "program": "The DFT code and BoltzTraP2 26.3.1", "known_error": "In our tests on 28 metals, its plasma frequencies missed the measured ones by 13% in the median and were mostly too high, most of all in the magnets Fe and FeSn, at 1.7 and 2.6 times the measured."}, "notes": ["BoltzTraP2 interpolated the bands from 169 irreducible k-points. The sums over the Fermi surface are at 300 K, without spin–orbit coupling. The plasma frequency is Drude's, unscreened. All electrons are taken to have one mean free path λ, which isn't calculated. Correlations that make electrons heavier are left out."], "structure": {"cell": {"a": 4.229, "c": 26.486}, "sites": [["Ni", "6c", 0, 0, 0.2314], ["Sn", "6c", 0, 0, 0.1307], ["Bi", "6c", 0, 0, 0.3862]], "relaxed_in": "r²SCAN+rVV10", "starting_structure": "a calculated one from the Alexandria database"}, "values": {"plasma_frequency_eV": 4.94, "rms_fermi_velocity_1e5_m_per_s": 8.12, "resistivity_times_mean_free_path_1e-16_ohm_m2": 16.9, "lowest_plasma_frequency_eV": 4.5, "highest_plasma_frequency_eV": 5.15, "resistivity_times_mean_free_path_along_best_axis_1e-16_ohm_m2": 14.8, "resistivity_times_mean_free_path_along_worst_axis_1e-16_ohm_m2": 23.2}, "ground_state": {"method": "r²SCAN+rVV10", "program": "dft", "energy_above_hull_meV_per_atom": 101, "magnetic_order": "none"}, "notes_on_the_results": {"notes": ["The plasma frequency is 5.15 eV in the ab plane and 4.50 along c, with a root mean square of 4.94. On their own k-mesh, these sums have 0.32 states per eV and atom at the Fermi level.", "The resistivity times λ is 14.8 × 10⁻¹⁶ Ω m² in the ab plane and 23.2 along c, with a harmonic mean of 16.9."]}, "run_times": {"this_property": ["r²SCAN+rVV10 single point with band energies (6 atoms, 392 k-points, bands at 66 k-points): 17 s on 4 vCPUs (Intel Xeon).", "r²SCAN+rVV10 single point with band energies, 2 runs (6 atoms, 392 k-points): 6 s (bands at 169 k-points) and 13 s (bands at 320 k-points) on 16 vCPUs (Intel Xeon).", "BoltzTraP2, band interpolation and Boltzmann transport, 2 runs (6 atoms, 7 bands): 12 s (66 irreducible k-points) and 18 s (169 irreducible k-points) on 4 vCPUs (AMD EPYC).", "Together these used 8.2 vCPU-minutes."]}}